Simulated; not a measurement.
{"material": "amorphous SiO₂/largely crystalline HfO₂ with an oxide layer of 50% B and 50% Zr", "family": "dipole layers between amorphous silica and largely crystalline hafnia", "design": {"dopant": "B", "codopant": "Zr", "share": 50}, "added_cations_1e14_per_cm2": {"B": 3.63, "Zr": 3.63}, "method": "Learned potentials made this structure. NEP89 quenched the two films, and PET-MAD relaxed them, and then, with every mass set to 25 u, melted the middle of the stack at 5000 K, held it at 3200 K for 4.5 ps, cooled it to 1400 K in 9 ps and then to 100 K, and relaxed it. r²SCAN at 500 eV (PAW, Γ point, dipole correction) then relaxed it for up to 12 steps, towards 0.12 eV/Å. Atoms tagged 0 stayed where the potentials put them, and those tagged 2 moved as one body. The undoped stacks' and crystalline oxides' values were calculated beforehand in the DFT code, with the same PAW files. A threshold shift is the vacuum step of a blank, which is the same stack with a layer of HfO₂, less this stack's.", "check_against_measurements": "This method missed its check: for six elements, differences between mean shifts were 0.32 V off, where 0.25 was allowed and predicting no change gives 0.44. That supports a large change's direction, and not its size. The other quantities are unchecked. No measured shift was compared for B. No measured shift was compared for Zr.", "limits": "There is no silicon channel, gate metal or fixed charge, and the layer was put at the interface by hand. The potentials have no explicit long-range electrostatics. PET-MAD's energies favour large dipoles more than r²SCAN's do, so it probably exaggerates differences between layers. The slab's free faces can set its gap. The melt's height is fixed by an assumed volume for each oxide, which the added thickness mostly repeats.", "note": "This is one small glass. Its step scatters from glass to glass by 0.6 to 1.2 V, depending on the layer, so only the mean of many is a prediction. A state's shares are as the DFT code divides it among the atoms, and another division would give other shares.", "zero_of_the_shifts": "The blank only adds HfO₂ to HfO₂, which should shift nothing, yet its vacuum step lies 0.26 ± 0.05 V from that of the stack with no layer, for an unknown cause. So the zero of these shifts is unsure by about that much, and those from the blank were mostly more negative than the measured ones. This layer's mean shift is negative from the blank and positive from the stack with no layer, so the calculation doesn't show which way it moves a threshold.", "threshold_shift_of_all_cells_V": {"mean": -0.126, "standard_error": 0.064, "cells": 127, "mean_from_the_stack_with_no_layer": 0.138}, "r2SCAN": {"vacuum_step_hafnia_less_silica_eV": -2.334, "slab_gap_eV": 3.901, "highest_filled_state_shares": {"Si": 0.03, "O": 0.96, "Hf": 0.0, "B": 0.0, "Zr": 0.01}, "lowest_empty_state_shares": {"Si": 0.0, "O": 0.4, "Hf": 0.59, "B": 0.0, "Zr": 0.01}, "threshold_shift_V": 0.938, "largest_force_left_eV_per_angstrom": 0.051, "dopants": {"B": {"effective_coordination_number": 2.88, "oxygen_bond_angstrom": 1.368, "share_of_its_oxygens_on_Si": 0.33, "share_of_its_oxygens_on_Hf": 0.5}, "Zr": {"effective_coordination_number": 4.82, "oxygen_bond_angstrom": 2.058, "share_of_its_oxygens_on_Si": 0.4, "share_of_its_oxygens_on_Hf": 0.45}}, "Si_O_Si_bridges": 41, "oxygens_on_one_Si": 14, "O_O_bonds": 0}, "structure_from_the_learned_potentials": {"cell_angstrom": [10.5, 10.5, 29.0], "elements": "Si O O Si O O O O O O O O O O Si O O O O Si O Si O Si O O O Si O O Si O Si Si O O O O O Si O O Si Si Si Si Si O O O O O O Si Si O O O Si Si Si Si O O O O O O Si Si O O O O Hf O O Hf Hf O O Hf O O O O O Hf Hf O O Hf Hf O O Hf O O O O O Hf O O O Hf Hf Hf O O Hf O O O Hf O O O O O O O O Hf O Hf Hf Hf Hf O O O O O O O O Hf Hf Hf Hf O O O O B Zr O O Zr O B Zr O B O O O O O O Zr B O O O", "tags": "1001111100110100100000001010110110011001000101000001100100111100111110012212212222211111122211212111212122211212122211221122112121112212122211111111111111111111111111", "positions_angstrom": [[5.061, 4.908, 9.86], [6.033, 1.217, 6.402], [3.886, 8.082, 8.718], [1.735, 2.675, 12.698], [0.509, 7.522, 12.415], [10.369, 6.037, 14.576], [10.215, 0.532, 9.75], [7.83, 4.579, 11.685], [4.447, 2.524, 8.129], [1.002, 2.716, 5.366], [1.078, 3.12, 14.085], [7.694, 1.924, 11.227], [8.086, 0.843, 8.088], [1.504, 7.818, 9.894], [3.244, 1.565, 8.659], [6.092, 9.52, 7.934], [0.62, 4.542, 9.73], [9.304, 9.105, 8.137], [6.905, 5.936, 6.131], [1.547, 9.244, 5.969], [5.449, 5.414, 8.381], [9.769, 4.477, 8.598], [0.288, 3.91, 7.498], [2.596, 6.413, 6.092], [1.312, 9.892, 11.506], [10.462, 9.365, 5.69], [7.902, 9.96, 10.302], [6.982, 0.121, 7.105], [6.011, 3.582, 10.104], [2.914, 1.588, 12.924], [2.14, 1.703, 5.98], [0.623, 1.955, 11.785], [4.534, 8.931, 12.033], [4.805, 9.402, 8.906], [7.857, 9.764, 6.036], [8.703, 3.548, 9.411], [5.572, 8.005, 12.918], [8.753, 5.523, 7.908], [1.642, 5.239, 5.494], [0.172, 0.505, 11.32], [5.622, 3.816, 6.23], [9.032, 7.354, 6.073], [8.516, 5.862, 6.344], [7.899, 0.378, 11.673], [4.952, 2.414, 6.578], [9.881, 7.281, 13.604], [9.152, 8.893, 6.502], [4.192, 6.049, 6.073], [2.104, 0.169, 5.428], [2.278, 7.878, 5.387], [9.487, 4.816, 5.483], [2.575, 2.336, 9.926], [8.396, 7.013, 13.042], [5.515, 5.344, 6.745], [2.284, 7.912, 8.47], [5.046, 9.429, 10.547], [2.138, 6.531, 7.647], [2.01, 1.713, 7.616], [8.905, 10.356, 9.091], [1.577, 8.291, 11.461], [2.092, 3.941, 10.222], [7.57, 3.415, 10.599], [3.814, 0.082, 8.496], [1.738, 9.137, 7.573], [3.43, 4.76, 9.787], [3.122, 8.142, 11.943], [5.494, 5.976, 10.994], [3.965, 1.366, 17.939], [5.762, 3.174, 14.609], [0.465, 4.179, 5.908], [3.65, 2.209, 5.631], [5.4, 10.083, 15.989], [7.332, 10.142, 23.568], [2.084, 3.131, 23.586], [7.614, 8.349, 19.55], [2.084, 10.135, 23.573], [4.528, 6.628, 23.634], [2.418, 8.429, 19.496], [5.956, 3.131, 22.094], [9.772, 3.135, 23.631], [7.332, 3.138, 23.562], [0.711, 10.136, 22.102], [9.773, 6.638, 23.625], [0.958, 4.941, 17.8], [9.929, 8.629, 14.562], [6.234, 3.03, 19.888], [3.471, 6.582, 19.633], [2.347, 4.865, 19.456], [7.58, 4.884, 19.526], [2.084, 6.638, 23.584], [4.528, 3.126, 23.629], [0.714, 3.137, 22.111], [0.718, 4.479, 15.395], [1.045, 10.137, 19.979], [10.097, 4.886, 21.816], [5.058, 3.137, 18.009], [2.12, 8.383, 21.622], [3.526, 10.14, 19.706], [6.274, 10.137, 19.747], [6.199, 4.929, 18.088], [7.368, 8.385, 21.617], [10.184, 6.604, 18.37], [10.095, 8.387, 21.81], [0.96, 6.546, 19.95], [2.123, 4.888, 21.629], [8.626, 8.386, 23.199], [3.376, 1.378, 23.207], [7.604, 1.396, 19.492], [4.486, 6.376, 16.207], [7.37, 4.893, 21.613], [2.549, 1.403, 19.525], [4.527, 10.128, 23.632], [8.791, 6.709, 19.828], [9.773, 10.136, 23.625], [8.623, 1.386, 23.196], [7.367, 1.386, 21.61], [7.286, 2.65, 14.944], [5.104, 1.928, 13.755], [10.096, 1.389, 21.812], [4.84, 1.379, 21.81], [1.108, 1.457, 18.125], [6.225, 6.707, 19.955], [4.846, 4.882, 21.819], [3.376, 8.378, 23.208], [3.552, 3.219, 19.588], [4.924, 6.619, 18.176], [8.624, 4.886, 23.199], [10.451, 10.257, 18.23], [5.958, 10.132, 22.099], [9.106, 1.43, 18.058], [0.998, 3.272, 19.965], [2.588, 5.021, 15.544], [2.12, 1.391, 21.622], [4.844, 8.38, 21.816], [9.007, 4.938, 18.058], [7.333, 6.637, 23.578], [9.911, 3.083, 16.271], [0.714, 6.636, 22.107], [5.962, 6.632, 22.104], [3.379, 4.879, 23.212], [10.2, 3.2, 18.369], [8.832, 9.968, 19.467], [8.742, 3.137, 19.8], [8.195, 10.293, 15.061], [6.665, 1.619, 17.668], [7.49, 7.946, 16.825], [8.418, 1.619, 16.093], [4.384, 10.232, 13.099], [3.856, 8.43, 17.977], [6.322, 9.37, 14.4], [6.448, 8.168, 17.795], [3.588, 5.392, 16.348], [4.979, 10.129, 17.95], [8.712, 7.923, 17.499], [9.46, 9.698, 15.22], [5.867, 4.573, 13.803], [9.406, 0.155, 12.265], [7.211, 7.868, 15.542], [0.864, 8.372, 18.081], [10.152, 10.417, 16.173], [4.997, 3.309, 16.022], [6.695, 5.931, 12.595], [4.138, 1.122, 13.252], [6.897, 10.382, 12.775], [2.131, 3.993, 11.855], [3.629, 4.85, 17.715]]}, "structure_after_r2SCAN": {"cell_angstrom": [10.5, 10.5, 29.0], "elements": "Si O O Si O O O O O O O O O O Si O O O O Si O Si O Si O O O Si O O Si O Si Si O O O O O Si O O Si Si Si Si Si O O O O O O Si Si O O O Si Si Si Si O O O O O O Si Si O O O O Hf O O Hf Hf O O Hf O O O O O Hf Hf O O Hf Hf O O Hf O O O O O Hf O O O Hf Hf Hf O O Hf O O O Hf O O O O O O O O Hf O Hf Hf Hf Hf O O O O O O O O Hf Hf Hf Hf O O O O B Zr O O Zr O B Zr O B O O O O O O Zr B O O O", "tags": "1001111100110100100000001010110110011001000101000001100100111100111110012212212222211111122211212111212122211212122211221122112121112212122211111111111111111111111111", "positions_angstrom": [[5.046, 4.918, 9.847], [6.033, 1.217, 6.402], [3.886, 8.082, 8.718], [1.731, 2.698, 12.671], [0.506, 7.564, 12.358], [10.321, 6.148, 14.519], [10.22, 0.556, 9.732], [7.859, 4.637, 11.634], [4.447, 2.524, 8.129], [1.002, 2.716, 5.366], [1.106, 3.176, 14.06], [7.71, 1.965, 11.215], [8.086, 0.843, 8.088], [1.485, 7.833, 9.878], [3.244, 1.565, 8.659], [6.092, 9.52, 7.934], [0.614, 4.55, 9.733], [9.304, 9.105, 8.137], [6.905, 5.936, 6.131], [1.547, 9.244, 5.969], [5.449, 5.414, 8.381], [9.769, 4.477, 8.598], [0.288, 3.91, 7.498], [2.596, 6.413, 6.092], [1.331, 9.933, 11.476], [10.462, 9.365, 5.69], [7.918, 9.974, 10.291], [6.982, 0.121, 7.105], [6.002, 3.605, 10.128], [2.867, 1.575, 12.92], [2.14, 1.703, 5.98], [0.601, 1.997, 11.767], [4.514, 8.948, 11.99], [4.805, 9.402, 8.906], [7.857, 9.764, 6.036], [8.696, 3.539, 9.384], [5.564, 8.039, 12.868], [8.753, 5.523, 7.908], [1.642, 5.239, 5.494], [0.182, 0.538, 11.294], [5.622, 3.816, 6.23], [9.032, 7.354, 6.073], [8.516, 5.862, 6.344], [7.921, 0.42, 11.63], [4.952, 2.414, 6.578], [9.861, 7.375, 13.516], [9.152, 8.893, 6.502], [4.192, 6.049, 6.073], [2.104, 0.169, 5.428], [2.278, 7.878, 5.387], [9.487, 4.816, 5.483], [2.57, 2.334, 9.928], [8.392, 7.131, 12.925], [5.515, 5.344, 6.745], [2.284, 7.912, 8.47], [5.057, 9.453, 10.534], [2.138, 6.531, 7.647], [2.01, 1.713, 7.616], [8.917, 10.363, 9.074], [1.577, 8.331, 11.423], [2.088, 3.942, 10.201], [7.574, 3.45, 10.577], [3.814, 0.082, 8.496], [1.738, 9.137, 7.573], [3.423, 4.763, 9.766], [3.112, 8.157, 11.912], [5.475, 6.029, 10.942], [4.022, 1.511, 17.771], [5.756, 3.226, 14.425], [0.465, 4.179, 5.908], [3.65, 2.209, 5.631], [5.394, 10.198, 15.844], [7.403, 10.296, 23.354], [2.155, 3.285, 23.371], [7.686, 8.498, 19.351], [2.156, 10.29, 23.359], [4.599, 6.782, 23.42], [2.466, 8.564, 19.28], [6.028, 3.285, 21.879], [9.843, 3.289, 23.417], [7.403, 3.292, 23.347], [0.783, 10.29, 21.887], [9.844, 6.792, 23.411], [1.002, 5.065, 17.571], [9.935, 8.725, 14.461], [6.292, 3.182, 19.682], [3.535, 6.716, 19.438], [2.401, 5.011, 19.233], [7.63, 5.042, 19.313], [2.155, 6.792, 23.369], [4.599, 3.28, 23.415], [0.785, 3.291, 21.896], [0.752, 4.616, 15.276], [1.107, 10.299, 19.765], [10.168, 5.04, 21.602], [5.099, 3.282, 17.811], [2.191, 8.538, 21.407], [3.576, 10.275, 19.505], [6.336, 10.294, 19.566], [6.247, 5.072, 17.882], [7.44, 8.539, 21.402], [10.235, 6.755, 18.149], [10.166, 8.541, 21.596], [1.021, 6.691, 19.725], [2.194, 5.042, 21.414], [8.698, 8.54, 22.984], [3.447, 1.532, 22.992], [7.656, 1.542, 19.288], [4.554, 6.522, 15.993], [7.441, 5.048, 21.398], [2.6, 1.554, 19.312], [4.598, 10.282, 23.418], [8.865, 6.871, 19.627], [9.844, 10.29, 23.41], [8.694, 1.54, 22.981], [7.438, 1.541, 21.396], [7.285, 2.707, 14.737], [5.092, 1.982, 13.592], [10.167, 1.543, 21.597], [4.912, 1.533, 21.596], [1.167, 1.612, 17.906], [6.288, 6.853, 19.744], [4.917, 5.036, 21.604], [3.447, 8.532, 22.993], [3.609, 3.378, 19.39], [4.972, 6.764, 17.967], [8.695, 5.04, 22.984], [10.514, 10.414, 18.015], [6.029, 10.286, 21.885], [9.164, 1.562, 17.885], [1.059, 3.417, 19.757], [2.622, 5.2, 15.33], [2.191, 1.545, 21.408], [4.915, 8.534, 21.602], [9.055, 5.092, 17.876], [7.405, 6.791, 23.363], [9.89, 3.234, 16.112], [0.786, 6.791, 21.892], [6.034, 6.786, 21.89], [3.45, 5.033, 22.998], [10.235, 3.338, 18.176], [8.899, 10.1, 19.257], [8.791, 3.288, 19.602], [8.177, 10.344, 15.023], [6.723, 1.768, 17.468], [7.529, 8.055, 16.647], [8.434, 1.747, 15.917], [4.375, 10.258, 13.038], [3.893, 8.556, 17.78], [6.319, 9.414, 14.292], [6.502, 8.332, 17.616], [3.632, 5.556, 16.123], [5.016, 10.264, 17.785], [8.761, 8.059, 17.294], [9.471, 9.805, 15.096], [5.843, 4.633, 13.649], [9.416, 0.183, 12.244], [7.223, 7.886, 15.383], [0.912, 8.523, 17.879], [10.208, 10.578, 15.972], [5.0, 3.395, 15.838], [6.706, 6.002, 12.496], [4.114, 1.141, 13.177], [6.896, 10.444, 12.72], [2.156, 4.004, 11.835], [3.672, 5.006, 17.497]]}, "run_times": ["melt and quench of 2 cells with the learned potential PET-MAD, 64 runs (166 atoms): 2,030 to 6,661 s each on 4 vCPUs (AMD EPYC, Intel Xeon).", "r²SCAN relaxation, 127 runs (166 atoms): 93 to 760 s each on 16 vCPUs (AMD EPYC, Intel Xeon).", "HSE06 single point, 4 runs (166 atoms): 392 to 608 s each on 16 vCPUs (AMD EPYC)."]}